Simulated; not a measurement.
{"material": "Fe₃Si on InP(110)", "family": "semiconductors under one contact", "design": {"semiconductor": "InP", "face": "(110)", "contact": "Fe3Si"}, "name": "Fe₃Si on InP(110)", "semiconductor": "InP", "semiconductor_face": "(110)", "contact": "Fe3Si", "contact_structure": "D0₃", "contact_space_group": "Fm-3m", "spin": "parallel moments", "terminating_element": null, "segregated_element": null, "method": "Periodic cells of alternating semiconductor and contact, each with two interfaces and its own orientation of the contact, which takes the strain. The learned potential PET-MAD chose each cell's endings and arrangement. Our DFT code then relaxed all but the semiconductor's middle in r²SCAN (PAW, 480 eV). A barrier joins r²SCAN's Fermi level to the bulk's HSE06 band edges through the electrostatic potential in that middle, with spin–orbit coupling in the valence edge. It and the interface energy are means of the cell's two interfaces. The interface energy is against the bulk semiconductor and the strained contact, whose strain energy is the learned potential's, at the chemical potentials given, which are in the middle of any range that is left free, and against the pure element for any added atoms. That with no reservoir has each cell at the potentials that favour it least, of those that the two crystals allow. A relaxation has settled once its forces are under 0.12 eV/Å and the next step promises under 0.03 eV, or once they are under 0.35 eV/Å and two steps have gained under 0.03 eV.", "check_against_measurements": {"summary": "The calculated electron barriers were compared with 84 published values, for cleanly laid metals and a few silicides on 16 semiconductors, and their difference between two semiconductors under one contact was 0.42 eV off (root mean square), or 0.38 eV without two partly finished cases. Diamond, SiC, GaN and ZnO were then set aside, as their barriers had been 0.6 to 1.2 eV off in separate checks of changing the contact, and on the other eleven it was 0.30 eV off, against 0.58 eV for predicting none, with barriers that were 0.16 eV too low on average, and nearly 0.4 eV on ZnS, ZnTe and CdTe. The difference between two contacts on one III–V crystal was worse than predicting none, and so was that between two nitrides or other such compounds on Si or Ge. On Ge, counting a later comparison, six of the seven contacts that were calculated under 0.35 eV measure 0.49 to 0.60. The ordered alloys, InAs, GaSb, AlSb, AlP, BP, BAs, BeTe, CdSe, the polar faces of CdS, compound contacts on any of these but Si and Ge, hole barriers, interface energies and the effect of changing the face are unchecked.", "properties": {"electron barrier": {"bar": "missed, with an error in a change of 0.42 eV, against a bar of 0.40 and 1.50 for predicting no change, once two partly finished cases are counted", "least_change_taken_as_resolved": "0.45 eV"}}, "failed": {"a barrier's change between two contacts on one III–V crystal": "an error in a change of 0.22 eV, against a bar of 0.40 and 0.17 for predicting no change", "a barrier's change between two nitrides or other such compounds on Si or Ge": "an error in a change of 0.36 eV, against a bar of 0.40 and 0.26 for predicting no change"}}, "notes": ["every interface is clean and at 0 K; the search lets the outer 3 to 4 Å of each crystal mix, which for a reactive metal can take up most or all of the contact, as that may be only 11 Å thick", "the search is short and can miss the lowest arrangement, and the barriers have no image lowering or band bending", "the k-mesh is shifted to leave out the zone's centre, so states at a band's very edge aren't sampled; a negative barrier means that the Fermi level lies in the band, and its size is rough", "VASP supplied the band edges' small steps from the k-mesh to the true extrema, and the spin–orbit shift", "the learned potential has no spin; in r²SCAN the moments were set parallel and no other order was tried, though the real crystal may be antiferromagnetic or nonmagnetic"], "caution": "Some of these results are doubtful; see the notes after them.", "electron_barrier_eV": 0.44, "hole_barrier_eV": 0.89, "hse06_band_gap_eV": 1.34, "interface_energy_J_per_m2": 1.41, "interface_energy_with_no_reservoir_J_per_m2": 1.67, "values_are": "means over the cells", "cells_without_a_result": 0, "barrier_standard_error_eV": 0.15, "barrier_standard_error_is": "from the difference between a cell's two interfaces", "chemical_potentials_against_the_elements_eV": {"In": -0.38, "P": -0.38, "Fe": -0.14, "Si": -0.41}, "cells": [{"contact_face": "(100)", "contact_strains_percent": [5.0, -1.0], "area_angstrom2": 98.6, "formula": "Fe101In48P54Si30", "electron_barrier_eV": 0.39, "hole_barrier_eV": 0.95, "interface_energy_J_per_m2": 1.35, "rough_electron_barriers_at_the_semiconductors_upper_and_lower_faces_from_the_field_in_its_middle_eV": [0.63, 0.14], "k_mesh": [4, 2, 1], "largest_force_eV_per_angstrom": 0.356, "relaxation_settled": false, "thickest_mixed_layer_angstrom": 0.0, "contact_atoms": 131, "contact_atoms_over_3.6_angstrom_from_the_semiconductors": 87, "structure_from_the_learned_potential": {"lattice_angstrom": [[0.0, 5.904, 0.0], [-16.698, 0.0, 0.0], [-3.235, -0.647, 39.633]], "species": ["Fe", "Fe", "Fe", "Fe", "Fe", "Fe", "Fe", "Fe", "Fe", "Fe", "Fe", "Fe", "Fe", "Fe", "Si", "Si", "Fe", "Fe", "Fe", "Si", "Si", "Si", "Fe", "Si", "Fe", "Fe", "Fe", "Fe", "Fe", "Fe", "Fe", "Fe", "Fe", "Fe", "Fe", "P", "P", "P", "P", "P", "P", "In", "In", "In", "In", "In", "In", "P", "In", "P", "In", "P", "P", "P", "P", "In", "P", "P", "In", "In", "In", "In", "In", "In", "In", "P", "P", "P", "P", "In", "In", "In", "In", "P", "P", "P", "P", "In", "In", "In", "In", "P", "P", "P", "P", "In", "In", "In", "In", "P", "P", "P", "P", "In", "In", "In", "In", "P", "P", "P", "P", "In", "In", "In", "In", "P", "P", "P", "P", "P", "P", "P", "In", "In", "In", "In", "P", "In", "In", "In", "P", "P", "In", "P", "P", "In", "In", "P", "In", "In", "P", "P", "P", "P", "P", "P", "P", "Fe", "Fe", "Fe", "Fe", "Fe", "Fe", "Fe", "Fe", "Fe", "Fe", "Fe", "Fe", "Si", "Si", "Si", "Si", "Si", "Si", "Fe", "Fe", "Fe", "Fe", "Fe", "Fe", "Fe", "Fe", "Fe", "Fe", "Fe", "Fe", "Fe", "Fe", "Fe", "Fe", "Fe", "Fe", "Si", "Si", "Si", "Si", "Si", "Si", "Fe", "Fe", "Fe", "Fe", "Fe", "Fe", "Fe", "Fe", "Fe", "Fe", "Fe", "Fe", "Fe", "Fe", "Fe", "Fe", "Fe", "Fe", "Si", "Si", "Si", "Si", "Si", "Si", "Fe", "Fe", "Fe", "Fe", "Fe", "Fe", "Fe", "Fe", "Fe", "Fe", "Fe", "Fe", "Fe", "Fe", "Fe", "Fe", "Fe", "Fe", "Si", "Si", "Si", "Si", "Si", "Si", "Fe", "Fe", "Fe", "Fe", "Fe", "Fe"], "cartesian_positions_angstrom": [[-15.844, 3.716, -15.824], [-1.713, 4.032, -15.789], [-12.81, 4.102, -15.746], [-1.951, 0.673, -15.805], [-12.894, 0.779, -15.732], [-4.593, 3.653, -15.795], [-4.534, 1.063, -15.785], [-15.416, 1.185, -15.749], [-10.084, 3.671, -15.771], [-7.324, 4.032, -15.749], [-7.359, 0.673, -15.739], [-10.13, 1.058, -15.734], [-8.548, 2.338, -14.608], [-2.931, 2.43, -14.632], [-6.059, 2.323, -14.628], [-11.581, 2.446, -14.518], [-5.701, 5.339, -14.563], [-14.038, 2.741, -14.549], [-0.131, 5.548, -14.737], [-0.528, 2.238, -14.508], [-8.903, 5.29, -14.524], [-3.337, 5.252, -14.504], [-11.425, 5.296, -14.502], [-14.293, 5.335, -14.347], [-15.799, 3.742, -13.394], [-15.603, 1.044, -13.326], [-1.736, 3.996, -13.301], [-1.846, 0.722, -13.274], [-7.155, 3.705, -13.148], [-10.099, 3.661, -13.159], [-12.878, 1.225, -13.147], [-10.093, 1.009, -13.157], [-7.172, 0.998, -13.066], [-4.564, 3.603, -13.173], [-4.541, 1.118, -13.113], [-5.798, 5.298, -12.384], [-8.648, 2.378, -12.228], [-14.484, 2.421, -12.145], [-2.84, 2.41, -12.229], [-11.371, 2.229, -11.846], [-5.86, 2.36, -11.836], [-11.94, 5.138, -11.85], [-0.117, 5.476, -11.606], [-8.73, 5.345, -11.473], [-3.211, 5.407, -11.409], [-14.572, 3.016, -9.565], [-2.144, 2.791, -9.508], [-12.514, 4.544, -9.402], [-6.176, 3.045, -9.366], [-0.049, 4.324, -9.35], [-10.614, 2.848, -9.337], [-8.42, 4.289, -9.229], [-4.063, 4.479, -9.217], [-14.619, 1.53, -7.408], [-6.247, 1.488, -7.336], [-16.665, 5.876, -7.319], [-2.031, 1.466, -7.317], [-10.452, 1.417, -7.269], [-8.337, 5.911, -7.281], [-12.578, 0.031, -7.274], [-4.128, 0.074, -7.21], [-10.436, 2.952, -5.218], [-6.262, 2.952, -5.218], [-2.087, 2.952, -5.218], [-14.611, 2.952, -5.218], [-12.524, 4.428, -5.218], [-8.349, 4.428, -5.218], [-4.174, 4.428, -5.218], [0.0, 4.428, -5.218], [-8.349, 0.0, -3.131], [-4.174, 0.0, -3.131], [0.0, 0.0, -3.131], [-12.524, 0.0, -3.131], [-10.436, 1.476, -3.131], [-6.262, 1.476, -3.131], [-2.087, 1.476, -3.131], [-14.611, 1.476, -3.131], [-6.262, 2.952, -1.044], [-2.087, 2.952, -1.044], [-14.611, 2.952, -1.044], [-10.436, 2.952, -1.044], [-8.349, 4.428, -1.044], [-4.174, 4.428, -1.044], [0.0, 4.428, -1.044], [-12.524, 4.428, -1.044], [-4.174, 0.0, 1.044], [0.0, 0.0, 1.044], [-12.524, 0.0, 1.044], [-8.349, 0.0, 1.044], [-6.262, 1.476, 1.044], [-2.087, 1.476, 1.044], [-14.611, 1.476, 1.044], [-10.436, 1.476, 1.044], [-2.087, 2.952, 3.131], [-14.611, 2.952, 3.131], [-10.436, 2.952, 3.131], [-6.262, 2.952, 3.131], [-4.174, 4.428, 3.131], [0.0, 4.428, 3.131], [-12.524, 4.428, 3.131], [-8.349, 4.428, 3.131], [0.0, 0.0, 5.218], [-12.524, 0.0, 5.218], [-8.349, 0.0, 5.218], [-4.174, 0.0, 5.218], [-2.087, 1.476, 5.218], [-14.611, 1.476, 5.218], [-10.436, 1.476, 5.218], [-6.262, 1.476, 5.218], [-8.373, 4.41, 7.248], [-0.016, 4.378, 7.25], [-12.507, 4.346, 7.265], [-6.242, 3.018, 7.277], [-2.141, 2.966, 7.3], [-14.622, 2.915, 7.363], [-10.412, 2.848, 7.374], [-4.172, 4.548, 7.411], [-12.34, 5.849, 9.301], [-8.395, 0.026, 9.318], [-0.182, 5.786, 9.374], [-14.644, 1.213, 9.364], [-6.396, 1.648, 9.421], [-4.199, 0.31, 9.502], [-2.002, 1.683, 9.494], [-10.396, 1.581, 9.562], [-7.355, 3.614, 10.933], [-1.056, 3.739, 11.19], [-5.002, 4.833, 11.66], [-11.925, 4.559, 11.75], [-14.667, 1.826, 11.799], [-3.743, 1.729, 12.472], [-3.161, 4.707, 12.766], [-9.076, 4.719, 12.886], [-14.612, 4.728, 12.876], [-0.657, 1.621, 12.87], [-11.753, 1.723, 12.907], [-6.371, 1.701, 12.887], [-4.957, 3.382, 13.498], [-5.008, 0.098, 13.576], [-16.14, 3.351, 13.62], [-2.254, 2.978, 13.647], [-13.359, 3.057, 13.695], [-7.822, 3.093, 13.682], [-13.37, 0.439, 13.725], [-2.321, 0.511, 13.737], [-10.612, 3.4, 13.76], [-16.154, 0.072, 13.766], [-10.602, 0.096, 13.786], [-7.844, 0.394, 13.803], [-6.512, 4.658, 14.955], [-0.961, 4.641, 14.967], [-9.312, 1.761, 14.992], [-14.887, 1.746, 15.011], [-12.118, 4.687, 15.035], [-3.809, 1.75, 15.04], [-3.341, 4.673, 15.063], [-6.156, 1.77, 15.069], [-14.507, 4.678, 15.109], [-0.596, 1.76, 15.095], [-11.734, 1.747, 15.141], [-8.96, 4.652, 15.161], [-4.999, 0.055, 16.234], [-4.978, 3.418, 16.248], [-2.235, 3.019, 16.26], [-16.124, 3.407, 16.269], [-2.212, 0.444, 16.259], [-16.146, 0.07, 16.276], [-7.744, 0.445, 16.277], [-7.763, 3.017, 16.279], [-13.362, 0.451, 16.29], [-13.367, 3.017, 16.298], [-10.574, 0.073, 16.299], [-10.59, 3.399, 16.313], [-11.794, 1.731, 17.606], [-8.993, 4.697, 17.594], [-0.662, 1.746, 17.57], [-14.584, 4.707, 17.586], [-6.199, 1.732, 17.566], [-3.437, 4.712, 17.558], [-14.987, 1.724, 17.536], [-12.206, 4.692, 17.536], [-3.829, 1.706, 17.537], [-1.056, 4.69, 17.519], [-9.402, 1.714, 17.502], [-6.615, 4.684, 17.513], [-10.566, 3.408, 18.811], [-7.767, 0.453, 18.813], [-16.14, 3.421, 18.806], [-13.374, 0.473, 18.821], [-4.98, 3.404, 18.785], [-2.199, 0.463, 18.808], [-13.389, 3.016, 18.812], [-10.587, 0.046, 18.818], [-2.249, 3.026, 18.787], [-16.17, 0.072, 18.818], [-7.808, 2.998, 18.79], [-5.036, 0.054, 18.792], [-12.155, 4.673, 20.06], [-9.368, 1.7, 20.051], [-1.01, 4.67, 20.092], [-14.944, 1.741, 20.096], [-6.571, 4.621, 20.062], [-3.783, 1.704, 20.074], [-14.517, 4.715, 20.071], [-11.733, 1.75, 20.075], [-3.374, 4.728, 20.066], [-0.599, 1.788, 20.068], [-8.938, 4.69, 20.08], [-6.155, 1.77, 20.07], [-10.603, 0.046, 21.345], [-7.843, 2.968, 21.322], [-16.176, 0.08, 21.356], [-13.368, 3.024, 21.349], [-5.076, 0.041, 21.309], [-2.277, 3.031, 21.337], [-13.35, 0.473, 21.344], [-10.576, 3.395, 21.339], [-2.154, 0.482, 21.338], [-16.115, 3.46, 21.363], [-7.764, 0.432, 21.33], [-4.931, 3.394, 21.34], [-11.79, 1.722, 22.579], [-9.023, 4.684, 22.563], [-0.622, 1.843, 22.546], [-14.554, 4.754, 22.572], [-6.212, 1.769, 22.551], [-3.444, 4.83, 22.555], [-14.974, 1.733, 22.621], [-12.187, 4.674, 22.586], [-3.817, 1.59, 22.69], [-1.073, 4.629, 22.744], [-9.421, 1.688, 22.562], [-6.645, 4.593, 22.577]]}, "structure_relaxed_in_r2scan": {"lattice_angstrom": [[0.0, 5.904, 0.0], [-16.698, 0.0, 0.0], [-3.291, -0.748, 40.942]], "species": ["Fe", "Fe", "Fe", "Fe", "Fe", "Fe", "Fe", "Fe", "Fe", "Fe", "Fe", "Fe", "Fe", "Fe", "Si", "Si", "Fe", "Fe", "Fe", "Si", "Si", "Si", "Fe", "Si", "Fe", "Fe", "Fe", "Fe", "Fe", "Fe", "Fe", "Fe", "Fe", "Fe", "Fe", "P", "P", "P", "P", "P", "P", "In", "In", "In", "In", "In", "In", "P", "In", "P", "In", "P", "P", "P", "P", "In", "P", "P", "In", "In", "In", "In", "In", "In", "In", "P", "P", "P", "P", "In", "In", "In", "In", "P", "P", "P", "P", "In", "In", "In", "In", "P", "P", "P", "P", "In", "In", "In", "In", "P", "P", "P", "P", "In", "In", "In", "In", "P", "P", "P", "P", "In", "In", "In", "In", "P", "P", "P", "P", "P", "P", "P", "In", "In", "In", "In", "P", "In", "In", "In", "P", "P", "In", "P", "P", "In", "In", "P", "In", "In", "P", "P", "P", "P", "P", "P", "P", "Fe", "Fe", "Fe", "Fe", "Fe", "Fe", "Fe", "Fe", "Fe", "Fe", "Fe", "Fe", "Si", "Si", "Si", "Si", "Si", "Si", "Fe", "Fe", "Fe", "Fe", "Fe", "Fe", "Fe", "Fe", "Fe", "Fe", "Fe", "Fe", "Fe", "Fe", "Fe", "Fe", "Fe", "Fe", "Si", "Si", "Si", "Si", "Si", "Si", "Fe", "Fe", "Fe", "Fe", "Fe", "Fe", "Fe", "Fe", "Fe", "Fe", "Fe", "Fe", "Fe", "Fe", "Fe", "Fe", "Fe", "Fe", "Si", "Si", "Si", "Si", "Si", "Si", "Fe", "Fe", "Fe", "Fe", "Fe", "Fe", "Fe", "Fe", "Fe", "Fe", "Fe", "Fe", "Fe", "Fe", "Fe", "Fe", "Fe", "Fe", "Si", "Si", "Si", "Si", "Si", "Si", "Fe", "Fe", "Fe", "Fe", "Fe", "Fe"], "cartesian_positions_angstrom": [[-15.61, 3.924, -16.05], [-1.685, 3.914, -16.055], [-12.856, 3.935, -16.109], [-1.703, 0.953, -16.087], [-12.86, 0.971, -15.985], [-4.452, 3.909, -16.058], [-4.465, 0.959, -16.079], [-15.538, 0.962, -16.03], [-10.081, 3.93, -16.037], [-7.275, 3.916, -16.053], [-7.269, 0.93, -16.061], [-10.128, 0.925, -15.993], [-8.673, 2.406, -14.724], [-3.055, 2.406, -14.71], [-5.858, 2.388, -14.777], [-11.502, 2.523, -14.725], [-5.817, 5.394, -14.702], [-14.17, 2.58, -14.67], [-0.303, 5.436, -14.73], [-0.318, 2.364, -14.769], [-8.702, 5.375, -14.653], [-3.11, 5.422, -14.724], [-11.549, 5.318, -14.587], [-14.157, 5.329, -14.616], [-15.765, 3.877, -13.309], [-15.579, 0.963, -13.36], [-1.615, 3.953, -13.334], [-1.62, 0.961, -13.228], [-7.194, 3.842, -13.298], [-10.078, 3.804, -13.232], [-12.937, 1.148, -13.132], [-10.17, 0.927, -13.267], [-7.22, 0.975, -13.253], [-4.434, 3.814, -13.236], [-4.435, 1.1, -13.15], [-5.831, 5.391, -12.308], [-8.654, 2.361, -12.276], [-14.496, 2.386, -12.063], [-2.862, 2.499, -12.085], [-11.358, 2.26, -11.859], [-5.928, 2.383, -12.032], [-12.084, 4.973, -11.88], [-0.096, 5.519, -11.494], [-8.758, 5.43, -11.479], [-3.14, 5.487, -11.388], [-14.557, 2.96, -9.5], [-2.199, 2.83, -9.422], [-12.527, 4.52, -9.398], [-6.215, 3.018, -9.494], [-0.046, 4.283, -9.314], [-10.58, 2.861, -9.367], [-8.421, 4.321, -9.258], [-4.123, 4.491, -9.264], [-14.624, 1.492, -7.366], [-6.257, 1.523, -7.376], [-16.677, 5.863, -7.31], [-2.057, 1.437, -7.297], [-10.437, 1.436, -7.281], [-8.325, 5.917, -7.283], [-12.548, 0.029, -7.282], [-4.175, 0.059, -7.227], [-10.436, 2.952, -5.218], [-6.262, 2.952, -5.218], [-2.087, 2.952, -5.218], [-14.611, 2.952, -5.218], [-12.524, 4.428, -5.218], [-8.349, 4.428, -5.218], [-4.174, 4.428, -5.218], [0.0, 4.428, -5.218], [-8.349, 0.0, -3.131], [-4.174, 0.0, -3.131], [0.0, 0.0, -3.131], [-12.524, 0.0, -3.131], [-10.436, 1.476, -3.131], [-6.262, 1.476, -3.131], [-2.087, 1.476, -3.131], [-14.611, 1.476, -3.131], [-6.262, 2.952, -1.044], [-2.087, 2.952, -1.044], [-14.611, 2.952, -1.044], [-10.436, 2.952, -1.044], [-8.349, 4.428, -1.044], [-4.174, 4.428, -1.044], [0.0, 4.428, -1.044], [-12.524, 4.428, -1.044], [-4.174, 0.0, 1.044], [0.0, 0.0, 1.044], [-12.524, 0.0, 1.044], [-8.349, 0.0, 1.044], [-6.262, 1.476, 1.044], [-2.087, 1.476, 1.044], [-14.611, 1.476, 1.044], [-10.436, 1.476, 1.044], [-2.087, 2.952, 3.131], [-14.611, 2.952, 3.131], [-10.436, 2.952, 3.131], [-6.262, 2.952, 3.131], [-4.174, 4.428, 3.131], [0.0, 4.428, 3.131], [-12.524, 4.428, 3.131], [-8.349, 4.428, 3.131], [0.0, 0.0, 5.218], [-12.524, 0.0, 5.218], [-8.349, 0.0, 5.218], [-4.174, 0.0, 5.218], [-2.087, 1.476, 5.218], [-14.611, 1.476, 5.218], [-10.436, 1.476, 5.218], [-6.262, 1.476, 5.218], [-8.393, 4.411, 7.246], [0.004, 4.381, 7.254], [-12.502, 4.357, 7.297], [-6.256, 3.033, 7.236], [-2.126, 2.98, 7.273], [-14.614, 2.896, 7.402], [-10.418, 2.83, 7.402], [-4.183, 4.542, 7.403], [-12.336, 5.874, 9.348], [-8.411, 0.046, 9.293], [-0.16, 5.739, 9.417], [-14.643, 1.216, 9.483], [-6.411, 1.654, 9.355], [-4.245, 0.314, 9.461], [-2.034, 1.603, 9.409], [-10.4, 1.606, 9.638], [-7.357, 3.579, 10.906], [-1.205, 3.576, 11.03], [-5.082, 4.926, 11.645], [-11.876, 4.422, 11.736], [-14.622, 1.755, 11.95], [-3.528, 1.646, 12.56], [-3.272, 4.651, 12.738], [-9.258, 4.659, 12.848], [-14.711, 4.68, 12.791], [-0.677, 1.622, 12.818], [-11.93, 1.598, 12.846], [-6.671, 1.652, 12.844], [-5.027, 3.158, 13.576], [-5.047, 0.268, 13.612], [-16.074, 3.186, 13.856], [-2.2, 3.069, 13.743], [-13.309, 3.174, 13.858], [-7.879, 3.193, 13.913], [-13.34, 0.195, 13.97], [-2.206, 0.312, 13.778], [-10.614, 3.13, 13.897], [-16.066, 0.183, 13.932], [-10.602, 0.208, 14.013], [-7.89, 0.172, 13.983], [-6.314, 4.642, 15.179], [-0.849, 4.615, 15.2], [-9.21, 1.725, 15.331], [-14.714, 1.734, 15.346], [-11.985, 4.59, 15.367], [-3.587, 1.668, 15.2], [-3.622, 4.638, 15.152], [-6.344, 1.719, 15.244], [-14.728, 4.597, 15.318], [-0.787, 1.706, 15.287], [-11.999, 1.719, 15.353], [-9.232, 4.597, 15.352], [-4.97, 0.211, 16.559], [-4.958, 3.17, 16.564], [-2.238, 3.173, 16.587], [-16.16, 3.166, 16.67], [-2.219, 0.198, 16.584], [-16.139, 0.202, 16.659], [-7.75, 0.203, 16.61], [-7.733, 3.168, 16.62], [-13.36, 0.198, 16.718], [-13.363, 3.17, 16.725], [-10.582, 0.223, 16.705], [-10.574, 3.144, 16.716], [-11.969, 1.707, 18.072], [-9.141, 4.622, 18.017], [-0.862, 1.684, 17.992], [-14.771, 4.616, 18.045], [-6.35, 1.694, 17.98], [-3.61, 4.641, 17.969], [-14.757, 1.702, 18.054], [-11.948, 4.621, 18.074], [-3.603, 1.686, 17.97], [-0.849, 4.631, 18.002], [-9.13, 1.692, 18.031], [-6.344, 4.638, 17.979], [-10.54, 3.154, 19.433], [-7.738, 0.203, 19.382], [-16.164, 3.158, 19.422], [-13.355, 0.206, 19.401], [-4.972, 3.158, 19.374], [-2.239, 0.208, 19.365], [-13.355, 3.164, 19.447], [-10.53, 0.217, 19.393], [-2.22, 3.162, 19.379], [-16.156, 0.207, 19.377], [-7.75, 3.17, 19.39], [-4.986, 0.217, 19.382], [-11.936, 4.66, 20.784], [-9.143, 1.671, 20.775], [-0.841, 4.672, 20.768], [-14.745, 1.655, 20.773], [-6.361, 4.619, 20.761], [-3.587, 1.694, 20.755], [-14.753, 4.653, 20.779], [-11.952, 1.67, 20.791], [-3.6, 4.632, 20.75], [-0.848, 1.661, 20.756], [-9.155, 4.644, 20.774], [-6.368, 1.703, 20.754], [-10.554, 0.208, 22.159], [-7.771, 3.162, 22.136], [-16.138, 0.22, 22.137], [-13.355, 3.159, 22.157], [-4.979, 0.214, 22.116], [-2.204, 3.171, 22.142], [-13.355, 0.204, 22.153], [-10.566, 3.163, 22.166], [-2.228, 0.213, 22.136], [-16.142, 3.152, 22.118], [-7.748, 0.206, 22.128], [-4.964, 3.156, 22.142], [-11.975, 1.658, 23.541], [-9.149, 4.644, 23.525], [-0.816, 1.677, 23.516], [-14.768, 4.647, 23.519], [-6.373, 1.687, 23.496], [-3.589, 4.66, 23.52], [-14.74, 1.671, 23.518], [-11.977, 4.652, 23.536], [-3.584, 1.675, 23.512], [-0.82, 4.662, 23.5], [-9.153, 1.684, 23.509], [-6.363, 4.63, 23.5]]}}, {"contact_face": "(100)", "contact_strains_percent": [5.0, -1.0], "area_angstrom2": 98.6, "formula": "Fe101In47P50Si30", "electron_barrier_eV": 0.5, "hole_barrier_eV": 0.84, "interface_energy_J_per_m2": 1.48, "rough_electron_barriers_at_the_semiconductors_upper_and_lower_faces_from_the_field_in_its_middle_eV": [0.69, 0.32], "depth_of_the_deepest_atom_whose_bonding_differs_from_the_bulks_angstrom": 4.4, "k_mesh": [4, 2, 1], "largest_force_eV_per_angstrom": 0.453, "relaxation_settled": false, "thickest_mixed_layer_angstrom": 0.8, "contact_atoms": 131, "contact_atoms_over_3.6_angstrom_from_the_semiconductors": 88, "structure_from_the_learned_potential": {"lattice_angstrom": [[8.349, 0.0, 0.0], [0.0, 11.807, 0.0], [-1.262, -4.066, 39.169]], "species": ["Fe", "Fe", "Fe", "Fe", "Fe", "Fe", "Fe", "Fe", "Fe", "Fe", "Fe", "Fe", "Fe", "Fe", "Fe", "Fe", "Si", "Fe", "Si", "Si", "Si", "Si", "Fe", "Si", "Fe", "Fe", "Fe", "Fe", "Fe", "Fe", "Fe", "Fe", "Fe", "Fe", "Fe", "P", "P", "P", "P", "P", "P", "P", "In", "In", "In", "In", "In", "In", "P", "P", "In", "In", "P", "P", "P", "In", "In", "P", "In", "In", "In", "In", "In", "P", "P", "P", "P", "In", "In", "In", "In", "P", "P", "P", "P", "In", "In", "In", "In", "P", "P", "P", "P", "In", "In", "In", "In", "P", "P", "P", "P", "In", "In", "In", "In", "P", "P", "P", "P", "In", "In", "In", "In", "P", "P", "P", "P", "In", "In", "P", "P", "P", "P", "In", "In", "P", "P", "In", "In", "In", "In", "P", "In", "In", "In", "Fe", "In", "P", "P", "P", "P", "P", "P", "Fe", "Fe", "Fe", "Fe", "Fe", "Fe", "Fe", "Fe", "Fe", "Fe", "Fe", "Si", "Si", "Fe", "Fe", "Si", "Si", "Si", "Fe", "Fe", "Si", "Fe", "Fe", "Fe", "Fe", "Fe", "Fe", "Fe", "Fe", "Fe", "Fe", "Fe", "Fe", "Fe", "Fe", "Si", "Si", "Si", "Si", "Si", "Si", "Fe", "Fe", "Fe", "Fe", "Fe", "Fe", "Fe", "Fe", "Fe", "Fe", "Fe", "Fe", "Fe", "Fe", "Fe", "Fe", "Fe", "Fe", "Si", "Si", "Si", "Si", "Si", "Si", "Fe", "Fe", "Fe", "Fe", "Fe", "Fe", "Fe", "Fe", "Fe", "Fe", "Fe", "Fe", "Fe", "Fe", "Fe", "Fe", "Fe", "Fe", "Si", "Si", "Si", "Si", "Si", "Si", "Fe", "Fe", "Fe", "Fe", "Fe", "Fe"], "cartesian_positions_angstrom": [[8.075, 8.924, -16.009], [1.633, 10.781, -15.996], [3.925, 8.912, -16.029], [4.462, 1.082, -15.947], [8.626, 1.06, -15.944], [7.998, 4.968, -16.002], [6.604, 2.873, -15.964], [5.327, 6.847, -16.016], [5.829, 10.726, -15.996], [3.789, 4.949, -15.99], [2.439, 2.832, -15.931], [1.165, 6.948, -16.024], [6.022, 8.709, -14.903], [6.554, 0.798, -14.807], [1.696, 4.895, -14.835], [5.903, 4.89, -14.861], [7.554, 6.915, -14.808], [2.32, 0.729, -14.794], [0.272, 3.058, -14.697], [3.862, 10.795, -14.701], [3.249, 6.994, -14.89], [7.955, 10.809, -14.697], [1.804, 8.968, -14.8], [4.459, 3.1, -14.601], [2.413, 2.909, -13.499], [4.378, 1.059, -13.49], [6.598, 2.862, -13.478], [8.604, 1.094, -13.422], [3.92, 8.754, -13.421], [3.771, 5.295, -13.427], [7.931, 8.768, -13.347], [7.918, 5.14, -13.358], [1.4, 6.925, -13.388], [5.838, 10.648, -13.418], [5.954, 6.886, -13.176], [1.763, 4.831, -12.64], [5.765, 4.698, -12.686], [6.427, 0.866, -12.633], [2.297, 0.979, -12.574], [1.813, 8.956, -12.628], [5.902, 8.825, -12.208], [7.908, 6.931, -12.02], [0.096, 10.91, -11.733], [3.926, 10.923, -11.627], [8.447, 2.966, -11.519], [3.492, 6.94, -11.362], [6.239, 8.916, -9.526], [2.204, 8.63, -9.343], [0.111, 10.189, -9.31], [4.129, 10.345, -9.196], [8.414, 3.109, -8.747], [8.308, 5.629, -7.477], [6.345, 7.355, -7.444], [6.41, 1.646, -7.43], [1.978, 1.659, -7.409], [4.186, 0.257, -7.324], [0.025, 11.809, -7.272], [1.967, 7.263, -7.226], [4.192, 6.189, -6.982], [2.087, 2.952, -5.218], [2.087, 8.855, -5.218], [6.262, 2.952, -5.218], [6.262, 8.855, -5.218], [0.0, 10.331, -5.218], [0.0, 4.428, -5.218], [4.174, 10.331, -5.218], [4.174, 4.428, -5.218], [4.174, 5.904, -3.131], [4.174, 0.0, -3.131], [0.0, 5.904, -3.131], [0.0, 0.0, -3.131], [2.087, 1.476, -3.131], [2.087, 7.38, -3.131], [6.262, 1.476, -3.131], [6.262, 7.38, -3.131], [6.262, 8.855, -1.044], [6.262, 2.952, -1.044], [2.087, 8.855, -1.044], [2.087, 2.952, -1.044], [4.174, 4.428, -1.044], [4.174, 10.331, -1.044], [0.0, 4.428, -1.044], [0.0, 10.331, -1.044], [0.0, 0.0, 1.044], [0.0, 5.904, 1.044], [4.174, 0.0, 1.044], [4.174, 5.904, 1.044], [6.262, 7.38, 1.044], [6.262, 1.476, 1.044], [2.087, 7.38, 1.044], [2.087, 1.476, 1.044], [2.087, 2.952, 3.131], [2.087, 8.855, 3.131], [6.262, 2.952, 3.131], [6.262, 8.855, 3.131], [0.0, 10.331, 3.131], [0.0, 4.428, 3.131], [4.174, 10.331, 3.131], [4.174, 4.428, 3.131], [4.174, 5.904, 5.218], [4.174, 0.0, 5.218], [0.0, 5.904, 5.218], [0.0, 0.0, 5.218], [2.087, 1.476, 5.218], [2.087, 7.38, 5.218], [6.262, 1.476, 5.218], [6.262, 7.38, 5.218], [6.18, 3.109, 7.17], [2.137, 3.133, 7.2], [4.17, 10.229, 7.339], [-0.018, 4.48, 7.337], [8.303, 10.17, 7.2], [4.199, 4.667, 7.428], [6.227, 8.625, 7.463], [2.08, 8.724, 7.438], [6.021, 1.511, 9.132], [1.936, 1.492, 9.114], [3.913, 11.68, 9.41], [-0.205, 0.066, 9.047], [5.027, 6.536, 9.282], [8.083, 5.977, 9.508], [2.075, 7.237, 9.654], [7.26, 10.553, 11.272], [6.449, 2.898, 11.199], [2.234, 2.814, 11.226], [3.566, 6.994, 11.32], [0.926, 8.262, 11.722], [2.93, 10.651, 11.764], [9.02, 0.93, 12.397], [0.078, 4.912, 12.164], [4.941, 1.049, 12.431], [4.324, 5.142, 12.196], [5.024, 8.569, 12.013], [4.183, 3.01, 13.016], [2.146, 4.723, 12.972], [-0.002, 2.912, 13.092], [4.944, 10.704, 12.783], [6.369, 4.715, 13.079], [2.853, 0.639, 13.104], [1.089, 10.655, 13.114], [6.978, 0.644, 13.211], [7.005, 8.833, 13.159], [3.153, 8.887, 13.178], [5.01, 6.929, 13.38], [6.994, 6.858, 14.377], [2.572, 6.762, 14.143], [0.909, 8.497, 14.338], [0.165, 5.073, 14.386], [2.124, 2.83, 14.325], [6.269, 2.772, 14.323], [7.521, 10.685, 14.506], [4.842, 0.932, 14.601], [4.204, 4.955, 14.433], [3.33, 10.748, 14.558], [5.17, 9.022, 14.648], [0.734, 0.932, 14.559], [-0.055, 3.007, 15.595], [9.562, 10.519, 15.662], [6.411, 4.783, 15.576], [2.274, 4.813, 15.584], [4.1, 2.915, 15.636], [5.506, 10.798, 15.788], [7.409, 8.817, 15.76], [3.003, 8.709, 15.659], [4.623, 6.86, 15.646], [2.704, 0.923, 15.718], [6.956, 0.935, 15.716], [0.61, 6.799, 15.674], [0.354, 4.797, 16.942], [0.634, 0.869, 16.965], [1.081, 8.68, 17.063], [4.536, 4.822, 16.909], [4.766, 0.928, 17.016], [5.231, 8.674, 16.996], [1.956, 2.848, 16.949], [3.378, 10.792, 16.904], [2.58, 6.834, 16.889], [6.156, 2.847, 16.913], [7.584, 10.829, 17.02], [6.686, 6.83, 16.798], [2.547, 4.883, 18.142], [2.65, 0.88, 18.189], [3.234, 8.848, 18.199], [6.71, 4.884, 18.144], [6.809, 0.891, 18.19], [7.349, 8.807, 18.218], [4.027, 2.863, 18.138], [5.412, 10.637, 18.174], [4.595, 6.69, 18.198], [-0.156, 2.823, 18.128], [1.277, 10.664, 18.207], [0.349, 6.695, 18.178], [6.138, 2.864, 19.414], [7.485, 10.784, 19.459], [6.696, 6.816, 19.441], [1.969, 2.854, 19.409], [3.341, 10.796, 19.457], [2.51, 6.843, 19.417], [0.555, 0.88, 19.428], [1.128, 8.628, 19.444], [0.527, 4.679, 19.41], [4.737, 0.89, 19.443], [5.316, 8.608, 19.45], [4.701, 4.688, 19.425], [-0.151, 2.814, 20.696], [1.217, 10.647, 20.689], [0.385, 6.695, 20.697], [4.026, 2.817, 20.717], [5.393, 10.622, 20.695], [4.528, 6.702, 20.69], [2.604, 0.885, 20.689], [3.215, 8.851, 20.687], [2.621, 4.879, 20.659], [6.787, 0.886, 20.689], [7.395, 8.836, 20.714], [6.805, 4.862, 20.675], [4.723, 0.82, 21.875], [5.222, 8.671, 21.915], [4.735, 4.745, 21.868], [0.54, 0.847, 21.899], [1.079, 8.703, 21.896], [0.568, 4.747, 21.867], [7.491, 10.805, 21.984], [6.645, 6.888, 21.928], [6.134, 2.847, 21.893], [3.292, 10.808, 22.006], [2.475, 6.908, 21.958], [1.97, 2.847, 21.876]]}, "structure_relaxed_in_r2scan": {"lattice_angstrom": [[8.349, 0.0, 0.0], [0.0, 11.807, 0.0], [-1.474, -4.248, 40.499]], "species": ["Fe", "Fe", "Fe", "Fe", "Fe", "Fe", "Fe", "Fe", "Fe", "Fe", "Fe", "Fe", "Fe", "Fe", "Fe", "Fe", "Si", "Fe", "Si", "Si", "Si", "Si", "Fe", "Si", "Fe", "Fe", "Fe", "Fe", "Fe", "Fe", "Fe", "Fe", "Fe", "Fe", "Fe", "P", "P", "P", "P", "P", "P", "P", "In", "In", "In", "In", "In", "In", "P", "P", "In", "In", "P", "P", "P", "In", "In", "P", "In", "In", "In", "In", "In", "P", "P", "P", "P", "In", "In", "In", "In", "P", "P", "P", "P", "In", "In", "In", "In", "P", "P", "P", "P", "In", "In", "In", "In", "P", "P", "P", "P", "In", "In", "In", "In", "P", "P", "P", "P", "In", "In", "In", "In", "P", "P", "P", "P", "In", "In", "P", "P", "P", "P", "In", "In", "P", "P", "In", "In", "In", "In", "P", "In", "In", "In", "Fe", "In", "P", "P", "P", "P", "P", "P", "Fe", "Fe", "Fe", "Fe", "Fe", "Fe", "Fe", "Fe", "Fe", "Fe", "Fe", "Si", "Si", "Fe", "Fe", "Si", "Si", "Si", "Fe", "Fe", "Si", "Fe", "Fe", "Fe", "Fe", "Fe", "Fe", "Fe", "Fe", "Fe", "Fe", "Fe", "Fe", "Fe", "Fe", "Si", "Si", "Si", "Si", "Si", "Si", "Fe", "Fe", "Fe", "Fe", "Fe", "Fe", "Fe", "Fe", "Fe", "Fe", "Fe", "Fe", "Fe", "Fe", "Fe", "Fe", "Fe", "Fe", "Si", "Si", "Si", "Si", "Si", "Si", "Fe", "Fe", "Fe", "Fe", "Fe", "Fe", "Fe", "Fe", "Fe", "Fe", "Fe", "Fe", "Fe", "Fe", "Fe", "Fe", "Fe", "Fe", "Si", "Si", "Si", "Si", "Si", "Si", "Fe", "Fe", "Fe", "Fe", "Fe", "Fe"], "cartesian_positions_angstrom": [[8.21, 8.799, -16.14], [2.108, 10.729, -16.285], [3.999, 8.789, -16.154], [4.31, 0.889, -16.149], [8.522, 0.909, -16.174], [8.285, 4.879, -16.164], [6.431, 2.894, -16.191], [5.994, 6.82, -16.181], [6.272, 10.739, -16.172], [4.107, 4.867, -16.137], [2.263, 2.882, -16.136], [1.837, 6.884, -16.126], [6.122, 8.781, -14.77], [6.412, 0.911, -14.82], [1.974, 4.915, -14.778], [6.223, 4.864, -14.782], [8.062, 6.844, -14.828], [2.232, 0.775, -14.789], [0.127, 2.927, -14.821], [4.164, 10.703, -14.801], [3.943, 6.866, -14.742], [8.382, 10.76, -14.838], [1.963, 8.892, -14.724], [4.407, 2.87, -14.806], [2.25, 2.862, -13.496], [4.333, 0.955, -13.433], [6.409, 2.898, -13.406], [8.468, 0.969, -13.465], [4.078, 8.75, -13.324], [4.121, 4.836, -13.426], [8.224, 8.76, -13.299], [8.273, 4.948, -13.285], [1.778, 6.858, -13.28], [6.319, 10.743, -13.332], [6.115, 6.8, -13.29], [2.113, 4.797, -12.308], [6.117, 4.788, -12.262], [6.379, 0.971, -12.309], [2.198, 0.919, -12.383], [2.068, 8.869, -12.233], [6.093, 8.764, -12.212], [8.058, 6.864, -11.929], [0.238, 10.912, -11.62], [4.018, 10.88, -11.622], [8.547, 2.86, -11.448], [3.952, 6.593, -10.986], [6.278, 8.839, -9.492], [2.119, 8.736, -9.425], [0.046, 10.255, -9.221], [4.17, 10.281, -9.208], [8.348, 3.138, -8.717], [8.322, 5.648, -7.448], [6.354, 7.333, -7.391], [6.373, 1.668, -7.436], [1.987, 1.676, -7.429], [4.173, 0.23, -7.344], [0.009, 11.876, -7.209], [1.972, 7.289, -7.32], [4.179, 6.163, -7.035], [2.087, 2.952, -5.218], [2.087, 8.855, -5.218], [6.262, 2.952, -5.218], [6.262, 8.855, -5.218], [0.0, 10.331, -5.218], [0.0, 4.428, -5.218], [4.174, 10.331, -5.218], [4.174, 4.428, -5.218], [4.174, 5.904, -3.131], [4.174, 0.0, -3.131], [0.0, 5.904, -3.131], [0.0, 0.0, -3.131], [2.087, 1.476, -3.131], [2.087, 7.38, -3.131], [6.262, 1.476, -3.131], [6.262, 7.38, -3.131], [6.262, 8.855, -1.044], [6.262, 2.952, -1.044], [2.087, 8.855, -1.044], [2.087, 2.952, -1.044], [4.174, 4.428, -1.044], [4.174, 10.331, -1.044], [0.0, 4.428, -1.044], [0.0, 10.331, -1.044], [0.0, 0.0, 1.044], [0.0, 5.904, 1.044], [4.174, 0.0, 1.044], [4.174, 5.904, 1.044], [6.262, 7.38, 1.044], [6.262, 1.476, 1.044], [2.087, 7.38, 1.044], [2.087, 1.476, 1.044], [2.087, 2.952, 3.131], [2.087, 8.855, 3.131], [6.262, 2.952, 3.131], [6.262, 8.855, 3.131], [0.0, 10.331, 3.131], [0.0, 4.428, 3.131], [4.174, 10.331, 3.131], [4.174, 4.428, 3.131], [4.174, 5.904, 5.218], [4.174, 0.0, 5.218], [0.0, 5.904, 5.218], [0.0, 0.0, 5.218], [2.087, 1.476, 5.218], [2.087, 7.38, 5.218], [6.262, 1.476, 5.218], [6.262, 7.38, 5.218], [6.265, 3.122, 7.154], [2.222, 3.084, 7.235], [4.126, 10.288, 7.355], [0.07, 4.446, 7.288], [8.276, 10.156, 7.22], [4.26, 4.642, 7.437], [6.12, 8.674, 7.451], [2.065, 8.741, 7.44], [6.227, 1.532, 9.123], [2.078, 1.438, 9.182], [4.153, 11.768, 9.466], [-0.093, 0.025, 9.113], [5.175, 6.523, 9.277], [8.055, 5.708, 9.552], [1.976, 7.127, 9.572], [7.104, 10.226, 11.162], [6.585, 2.694, 11.256], [2.233, 2.631, 11.344], [3.333, 6.655, 11.48], [0.762, 7.912, 11.731], [2.866, 10.394, 11.849], [8.778, 0.59, 12.302], [0.494, 4.686, 12.083], [4.717, 0.572, 12.126], [4.652, 4.618, 11.986], [5.037, 8.308, 12.077], [4.462, 2.561, 13.14], [2.593, 4.661, 13.054], [0.207, 2.657, 13.264], [4.873, 10.376, 13.124], [6.73, 4.525, 13.236], [2.601, 0.524, 13.192], [0.889, 10.351, 13.25], [6.737, 0.591, 13.3], [7.002, 8.511, 13.197], [2.979, 8.48, 13.197], [5.036, 6.439, 13.286], [7.048, 6.602, 14.607], [2.7, 6.484, 14.617], [0.767, 8.323, 14.534], [0.554, 4.708, 14.539], [2.442, 2.65, 14.59], [6.473, 2.551, 14.685], [7.048, 10.383, 14.631], [4.683, 0.59, 14.618], [4.556, 4.482, 14.607], [2.972, 10.41, 14.71], [4.99, 8.462, 14.648], [0.535, 0.612, 14.677], [0.332, 2.629, 15.946], [9.174, 10.388, 15.935], [6.715, 4.592, 15.903], [2.51, 4.575, 15.998], [4.481, 2.564, 16.017], [5.01, 10.456, 16.036], [7.073, 8.461, 16.021], [2.871, 8.421, 15.974], [4.808, 6.481, 16.018], [2.628, 0.616, 15.966], [6.805, 0.583, 15.996], [0.631, 6.515, 16.118], [0.394, 4.538, 17.407], [0.583, 0.589, 17.334], [0.834, 8.502, 17.422], [4.562, 4.531, 17.386], [4.706, 0.619, 17.374], [4.984, 8.486, 17.398], [2.404, 2.608, 17.364], [2.898, 10.409, 17.372], [2.713, 6.504, 17.432], [6.569, 2.622, 17.352], [7.131, 10.404, 17.381], [6.869, 6.501, 17.421], [2.489, 4.536, 18.808], [2.647, 0.618, 18.77], [2.886, 8.479, 18.798], [6.66, 4.537, 18.774], [6.833, 0.623, 18.751], [7.057, 8.467, 18.805], [4.497, 2.567, 18.768], [5.008, 10.482, 18.761], [4.793, 6.512, 18.77], [0.321, 2.538, 18.729], [0.833, 10.476, 18.761], [0.621, 6.521, 18.81], [6.572, 2.589, 20.159], [7.126, 10.438, 20.154], [6.859, 6.492, 20.169], [2.37, 2.579, 20.165], [2.91, 10.442, 20.165], [2.722, 6.516, 20.169], [0.569, 0.608, 20.155], [0.814, 8.527, 20.18], [0.384, 4.514, 20.162], [4.731, 0.615, 20.156], [4.968, 8.503, 20.165], [4.586, 4.542, 20.168], [0.322, 2.542, 21.564], [0.812, 10.5, 21.596], [0.619, 6.513, 21.536], [4.5, 2.553, 21.563], [4.989, 10.474, 21.552], [4.796, 6.518, 21.556], [2.648, 0.614, 21.558], [2.888, 8.478, 21.55], [2.507, 4.536, 21.536], [6.828, 0.608, 21.531], [7.047, 8.479, 21.541], [6.666, 4.535, 21.541], [4.734, 0.609, 22.96], [4.983, 8.482, 22.95], [4.596, 4.535, 22.946], [0.526, 0.64, 22.998], [0.817, 8.494, 22.923], [0.401, 4.517, 22.899], [7.063, 10.436, 22.952], [6.858, 6.498, 22.923], [6.605, 2.596, 22.954], [2.899, 10.421, 22.957], [2.732, 6.497, 22.921], [2.401, 2.595, 22.959]]}}], "notes_on_the_results": {"notes": ["in cell 1 the two interfaces together are rich in the semiconductor's anions, as the search could choose among a face's endings and add atoms; a real contact with fewer to draw on could have another barrier", "the relaxation of cells 1 and 2 stopped before it had settled, so those values aren't a fully relaxed interface's", "the search could add or remove atoms at the chemical potentials given, as if from a reservoir, and the interface energy includes what that gained; had the two crystals been their only source, with pure elements left over, the same cells would give 1.67 J/m², or less if those elements reacted in turn"]}, "run_times": ["structure search with the learned potential PET-MAD, 4 runs (117 to 233 atoms): 920 to 1,636 s each on 16 vCPUs (AMD EPYC).", "r²SCAN relaxation in our DFT code, 2 runs (228 to 233 atoms): 2,766 to 3,234 s each on 60 vCPUs (AMD EPYC, Intel Xeon).", "r²SCAN single point in our DFT code (233 atoms): 7,097 s on 60 vCPUs (Intel Xeon).", "r²SCAN single point in our DFT code (228 atoms): 438 s on 60 vCPUs (AMD EPYC)."]}